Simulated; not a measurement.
{"formula": "Ta4CuGe", "space_group": "I422", "property": "phonon-limited electrical resistivity", "method": {"name": "Harmonic phonons and their coupling to the electrons by linear response in r²SCAN, without spin–orbit coupling, and then the Boltzmann equation, whose result our own script scales to the converged plasma energy", "program": "dft", "known_error": "In our tests it gave 0.35 to 1.6 times the measured resistivities of 37 compounds, and typically 0.85 times."}, "notes": ["The mesh of phonons stands for a supercell 15 Å wide. The electrons' smearing of 0.4 eV, with which the phonons were calculated, can hide a weak charge-density wave. For the sums over the Fermi surface, the phonons and their coupling were interpolated onto a much denser mesh.", "The resistivity that is given without an axis is the inverse of the conductivity's mean over directions, the mean free path is a mean too, and the plasma energy a root mean square.", "Spin–orbit coupling is left out, which may matter with Ta.", "In our tests on 20 superconductors, λ in r²SCAN was typically 1.5 times the value inferred from experiment."], "values": {"resistivity_300K_microohm_cm": 42, "resistivity_by_axis_300K_microohm_cm": {"a": 59, "c": 27}, "resistivity_rise_300K_percent_per_K": 0.35, "resistivity_77K_microohm_cm": 7.6, "resistivity_of_8nm_wire_along_best_of_three_axes_300K_microohm_cm": 33, "current_weighted_mean_free_path_300K_nm": 4.4, "drude_lifetime_300K_fs": 9.3, "electronic_thermal_conductivity_by_wiedemann_franz_300K_W_per_m_K": 17, "plasma_energy_eV": 3.5, "plasma_energy_by_axis_eV": {"a": 2.8, "c": 4.7}, "root_mean_square_fermi_speed_1e6_m_per_s": 0.39, "states_of_both_spins_at_fermi_level_per_eV_per_atom": 0.52, "electron_phonon_coupling_lambda": 0.45, "transport_electron_phonon_coupling": 0.48, "phonon_energy_below_which_half_of_the_transport_coupling_lies_meV": 13, "phonon_energy_below_which_half_of_the_resistivity_at_77K_lies_meV": 13}, "structure": {"cell": {"a": 6.235, "c": 5.023}, "sites": [["Ta", "8j", 0.1574, 0.6574, 0.25], ["Cu", "2a", 0, 0, 0], ["Ge", "2b", 0, 0, 0.5]], "relaxed_in": "r²SCAN", "starting_structure": "a guess, made by putting other elements into another crystal's structure, and relaxing or resizing it with learned potentials"}, "ground_state": {"method": "r²SCAN", "program": "dft", "energy_above_hull_meV_per_atom": 0, "magnetic_order": "none"}, "notes_on_the_results": {"notes": ["In μΩ cm, the resistivity is 1207 times the transport coupling, λ_tr, over the square of the plasma energy in eV, times 0.97 for how fully 300 K excites the phonons, and times 0.94 for the rest: the current favours the states that scatter least, and the bands change within kT of the Fermi level. The rise with temperature and the value at 77 K are by Ziman's formula, which at 77 K lay 10 to 80% above the full Boltzmann equation in our tests.", "The wire is a square one along c, the best of three directions at right angles, whose walls scatter every electron diffusely. Wires in other directions may differ: in our two tests on cubic metals, they gave up to 7% more in NiAl, and about twice as much in ReO₃.", "The mean free path isn't scaled to the converged plasma energy, and its convergence with the mesh for the Fermi surface wasn't checked. With an eighth of the points on the mesh for the Fermi surface, the resistivity comes out 2% lower, and changes by up to 3% along single directions, and the wire's differs by 3%. The density of states on the mesh for the Fermi surface is 3% above the converged one, so λ is probably about as much too high. The figure that is given for the states at the Fermi level is the converged one, and not the mesh's. The phonons' own mesh wasn't refined. The phonons were calculated directly at none of the wavevectors that would double the primitive cell, so an instability there could be missed."]}, "run_times": {"this_property": ["r²SCAN single point, 2 runs (6 atoms): 10 s (96 k-points) and 26 s (864 k-points) on 4 vCPUs (Intel Xeon).", "r²SCAN relaxation (6 atoms, 360 k-points, 3 steps): 23 s on 4 vCPUs (Intel Xeon).", "r²SCAN DFPT electron–phonon coupling with its ground state, Boltzmann resistivity and Eliashberg equations (6 atoms, 6×6×6 k-mesh, 3×3×3 q-mesh, 16×16×16 fine k- and q-mesh): 8.4 min on 60 vCPUs (Intel Xeon).", "Together these used 8.5 vCPU-hours."]}}